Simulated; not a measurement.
{"material": "amorphous AlDyO₃ on GaN", "family": "amorphous insulators on GaN and silicon carbide", "design": {"channel": "GaN", "host": "Al", "guest": "Dy", "share": 0.5, "nitrogen": 0}, "what": "one periodic stack of amorphous AlDyO₃ and GaN(0001), with two interfaces", "formula": "Al23Dy23Ga120H18N120O78", "method": "Quenched from the melt with the learned potential PET-MAD, and partly relaxed in r²SCAN (our DFT code) with the channel's inner planes held. The barriers use this stack's line-up, HSE06 edges for the channel, and dielectric-dependent PBE0 edges for the vibrating glass. The channel is two mirrored halves, whose backs are capped with hydrogen and face each other across a gap.", "check_against_measurements": {"summary": "Barriers for holes were compared with 18 photoemission values from three groups, mostly of simple oxides on GaN. A change of insulator within one group's values was 0.63 eV off, against 1.03 eV for predicting no change, but among the metal oxides alone it was hardly better than predicting no change. Barriers for electrons failed the same check (1.6 eV off, no better than no change), and oxynitrides, the interface's own dipole and the other properties are unchecked.", "properties": {"barrier for holes": {"bar": "missed, with an error in a change of 0.63 eV, where 0.5 was allowed and predicting no change gives 1.03", "least_change_taken_as_resolved": "0.65 eV"}}, "failed": {"barrier for electrons": "an error in a change of 1.63 eV, against a bar of 0.50 and 1.60 for predicting no change"}}, "known_limit": "Against 12 measured cases on GaN and SiC, ten of this method's conduction edges were within about 0.8 eV, as often high as low. MgO's was about 3 eV too low, and that of an oxide of Al and Ti 1.5 eV too high. So a change in the barrier for electrons between insulators was no better than predicting none. Where our DFT code holds a lanthanide's 4f shell in the core, it uses pslibrary's PAW files with an added f projector. That projector was set by agreement with VASP, so a repeat in VASP isn't wholly independent.", "caveats": ["The learned potential treated Dy as Y. DFT has Dy with its 4f shell in the core, so the edges leave out any 4f levels.", "By our own rule, a cell is partly crystallised if its cations' strongest Bragg peak is over half a perfect crystal's. Glassy ones have 0.15 to 0.4 of it, and some lie between.", "The hybrid's gaps of these glasses can miss those of real films by about 2 eV either way. Silica's is 9.9 eV against a measured 8.9 (Afanas'ev and Stesmans, 2000), and MgO's barriers on GaN are 2.3 eV for holes and 0.1 for electrons, against a measured 1.2 and 2.8 (Supardan and colleagues, 2019)."], "against_photoemission": "This very pair wasn't compared. In the check's Al₂O₃ on GaN, the insulator's conduction edge over the channel's valence edge is 0.13 eV above the median of 3 series of measurements (whose values span 0.8 eV), and the barrier for holes is within 0.1 eV of the median of 2 series of measurements (whose values span 0.8 eV). In the check's Al₀.₆₄Ti₀.₃₆O₁.₆₈ on GaN, the insulator's conduction edge over the channel's valence edge is 1.55 eV above one group's measured value, and the barrier for holes is 0.66 eV above one group's measured value. This design may miss by another amount.", "quench_ps": 13.8, "partly_crystallised": false, "strongest_bragg_peak_of_the_cations": 0.237, "barriers_ev": {"electrons": 1.775, "holes": 1.373}, "r2scan_gap_at_one_k_point_ev": 2.298, "largest_force_left_ev_angstrom": 0.054, "structure_from_learned_potential": {"lattice_angstrom": [[9.567, 5.524, 0.0], [-9.567, 5.524, 0.0], [0.0, 0.0, 46.178]], "sites_fractional": [["Ga", 0.0027, 0.4978, 0.6078], ["Ga", 0.1719, 0.8362, 0.6086], ["Ga", 0.0077, 0.9997, 0.6066], ["Ga", 0.1656, 0.3304, 0.6075], ["Ga", 0.3383, 0.6696, 0.6085], ["Ga", 0.3354, 0.169, 0.6109], ["Ga", 0.5047, 0.5012, 0.6084], ["Ga", 0.6714, 0.8321, 0.6047], ["Ga", 0.5045, 0.0018, 0.6074], ["Ga", 0.6703, 0.3368, 0.6043], ["Ga", 0.8392, 0.6696, 0.6086], ["Ga", 0.841, 0.164, 0.6077], ["N", 0.1706, 0.6683, 0.5948], ["N", 0.3384, 0.0043, 0.5949], ["N", 0.1716, 0.1677, 0.5937], ["N", 0.3363, 0.5007, 0.5954], ["N", 0.5028, 0.8347, 0.593], ["N", 0.4987, 0.3322, 0.5939], ["N", 0.6694, 0.664, 0.5932], ["N", 0.8403, 0.9994, 0.5931], ["N", 0.6731, 0.1678, 0.5942], ["N", 0.8397, 0.5032, 0.5933], ["N", 0.0048, 0.8321, 0.5935], ["N", 0.0018, 0.3322, 0.593], ["Ga", 0.1672, 0.6671, 0.552], ["Ga", 0.3338, 0.0011, 0.5521], ["Ga", 0.1678, 0.1669, 0.5516], ["Ga", 0.3339, 0.5002, 0.5521], ["Ga", 0.4996, 0.8333, 0.5511], ["Ga", 0.4983, 0.3325, 0.5515], ["Ga", 0.667, 0.6655, 0.5512], ["Ga", 0.8348, 0.0005, 0.551], ["Ga", 0.6676, 0.1663, 0.5514], ["Ga", 0.8351, 0.5014, 0.5512], ["Ga", 0.0004, 0.8326, 0.5514], ["Ga", 0.0001, 0.3333, 0.5512], ["N", 0.0, 0.5, 0.5375], ["N", 0.1667, 0.8333, 0.5375], ["N", 0.0, 0.0, 0.5375], ["N", 0.1667, 0.3333, 0.5375], ["N", 0.3333, 0.6667, 0.5375], ["N", 0.3333, 0.1667, 0.5375], ["N", 0.5, 0.5, 0.5375], ["N", 0.6667, 0.8333, 0.5375], ["N", 0.5, 0.0, 0.5375], ["N", 0.6667, 0.3333, 0.5375], ["N", 0.8333, 0.6667, 0.5375], ["N", 0.8333, 0.1667, 0.5375], ["Ga", 0.0, 0.5, 0.4951], ["Ga", 0.1667, 0.8333, 0.4951], ["Ga", 0.0, 0.0, 0.4951], ["Ga", 0.1667, 0.3333, 0.4951], ["Ga", 0.3333, 0.6667, 0.4951], ["Ga", 0.3333, 0.1667, 0.4951], ["Ga", 0.5, 0.5, 0.4951], ["Ga", 0.6667, 0.8333, 0.4951], ["Ga", 0.5, 0.0, 0.4951], ["Ga", 0.6667, 0.3333, 0.4951], ["Ga", 0.8333, 0.6667, 0.4951], ["Ga", 0.8333, 0.1667, 0.4951], ["N", 0.1667, 0.6667, 0.4812], ["N", 0.3333, 1.0, 0.4812], ["N", 0.1667, 0.1667, 0.4812], ["N", 0.3333, 0.5, 0.4812], ["N", 0.5, 0.8333, 0.4812], ["N", 0.5, 0.3333, 0.4812], ["N", 0.6667, 0.6667, 0.4812], ["N", 0.8333, 1.0, 0.4812], ["N", 0.6667, 0.1667, 0.4812], ["N", 0.8333, 0.5, 0.4812], ["N", 0.0, 0.8333, 0.4812], ["N", 1.0, 0.3333, 0.4812], ["Ga", 0.1667, 0.6667, 0.4389], ["Ga", 0.3333, 1.0, 0.4389], ["Ga", 0.1667, 0.1667, 0.4389], ["Ga", 0.3333, 0.5, 0.4389], ["Ga", 0.5, 0.8333, 0.4389], ["Ga", 0.5, 0.3333, 0.4389], ["Ga", 0.6667, 0.6667, 0.4389], ["Ga", 0.8333, 1.0, 0.4389], ["Ga", 0.6667, 0.1667, 0.4389], ["Ga", 0.8333, 0.5, 0.4389], ["Ga", 0.0, 0.8333, 0.4389], ["Ga", 1.0, 0.3333, 0.4389], ["N", 0.0, 0.5, 0.425], ["N", 0.1667, 0.8333, 0.425], ["N", 0.0, 0.0, 0.425], ["N", 0.1667, 0.3333, 0.425], ["N", 0.3333, 0.6667, 0.425], ["N", 0.3333, 0.1667, 0.425], ["N", 0.5, 0.5, 0.425], ["N", 0.6667, 0.8333, 0.425], ["N", 0.5, 0.0, 0.425], ["N", 0.6667, 0.3333, 0.425], ["N", 0.8333, 0.6667, 0.425], ["N", 0.8333, 0.1667, 0.425], ["Ga", 0.0, 0.5, 0.3826], ["Ga", 0.1667, 0.8333, 0.3826], ["Ga", 0.0, 0.0, 0.3826], ["Ga", 0.1667, 0.3333, 0.3826], ["Ga", 0.3333, 0.6667, 0.3826], ["Ga", 0.3333, 0.1667, 0.3826], ["Ga", 0.5, 0.5, 0.3826], ["Ga", 0.6667, 0.8333, 0.3826], ["Ga", 0.5, 0.0, 0.3826], ["Ga", 0.6667, 0.3333, 0.3826], ["Ga", 0.8333, 0.6667, 0.3826], ["Ga", 0.8333, 0.1667, 0.3826], ["N", 0.1667, 0.6667, 0.3688], ["N", 0.3333, 1.0, 0.3688], ["N", 0.1667, 0.1667, 0.3688], ["N", 0.3333, 0.5, 0.3688], ["N", 0.5, 0.8333, 0.3688], ["N", 0.5, 0.3333, 0.3688], ["N", 0.6667, 0.6667, 0.3688], ["N", 0.8333, 1.0, 0.3688], ["N", 0.6667, 0.1667, 0.3688], ["N", 0.8333, 0.5, 0.3688], ["N", 0.0, 0.8333, 0.3688], ["N", 1.0, 0.3333, 0.3688], ["H", 0.3333, 1.0, 0.3467], ["H", 0.1667, 0.1667, 0.3467], ["H", 0.3333, 0.5, 0.3467], ["H", 0.5, 0.8333, 0.3467], ["H", 0.6667, 0.6667, 0.3467], ["H", 0.6667, 0.1667, 0.3467], ["H", 0.8333, 0.5, 0.3467], ["H", 0.0, 0.8333, 0.3467], ["H", 1.0, 0.3333, 0.3467], ["Ga", 0.993, 0.497, 0.9965], ["Ga", 0.1683, 0.8365, 0.0013], ["Ga", 0.0025, 0.0024, 0.0012], ["Ga", 0.1704, 0.3344, 0.999], ["Ga", 0.3316, 0.6691, 0.9984], ["Ga", 0.3292, 0.169, 0.0002], ["Ga", 0.5053, 0.5048, 0.9997], ["Ga", 0.6622, 0.838, 0.9977], ["Ga", 0.4965, 0.0007, 0.0018], ["Ga", 0.6593, 0.3321, 0.9994], ["Ga", 0.838, 0.6798, 0.9991], ["Ga", 0.8335, 0.1682, 0.0075], ["N", 0.1616, 0.6629, 0.0128], ["N", 0.3321, 0.0038, 0.0151], ["N", 0.1651, 0.1689, 0.0148], ["N", 0.3349, 0.5038, 0.0129], ["N", 0.4968, 0.8339, 0.0139], ["N", 0.4969, 0.3345, 0.0145], ["N", 0.6698, 0.6765, 0.0133], ["N", 0.8327, 0.0003, 0.0138], ["N", 0.6671, 0.1698, 0.0144], ["N", 0.829, 0.5026, 0.0116], ["N", 0.0023, 0.8375, 0.0152], ["N", 0.0019, 0.3362, 0.0129], ["Ga", 0.1663, 0.6659, 0.0554], ["Ga", 0.3326, 0.0006, 0.0567], ["Ga", 0.167, 0.1671, 0.0565], ["Ga", 0.3342, 0.501, 0.0554], ["Ga", 0.4994, 0.8325, 0.056], ["Ga", 0.4993, 0.3336, 0.0562], ["Ga", 0.6673, 0.668, 0.0556], ["Ga", 0.833, 0.9976, 0.0568], ["Ga", 0.6651, 0.1673, 0.0572], ["Ga", 0.8331, 0.5008, 0.055], ["Ga", 0.0002, 0.8333, 0.0567], ["Ga", 0.0029, 0.3364, 0.0564], ["N", 0.0, 0.5, 0.0701], ["N", 0.1667, 0.8333, 0.0701], ["N", 0.0, 0.0, 0.0701], ["N", 0.1667, 0.3333, 0.0701], ["N", 0.3333, 0.6667, 0.0701], ["N", 0.3333, 0.1667, 0.0701], ["N", 0.5, 0.5, 0.0701], ["N", 0.6667, 0.8333, 0.0701], ["N", 0.5, 0.0, 0.0701], ["N", 0.6667, 0.3333, 0.0701], ["N", 0.8333, 0.6667, 0.0701], ["N", 0.8333, 0.1667, 0.0701], ["Ga", 0.0, 0.5, 0.1125], ["Ga", 0.1667, 0.8333, 0.1125], ["Ga", 0.0, 0.0, 0.1125], ["Ga", 0.1667, 0.3333, 0.1125], ["Ga", 0.3333, 0.6667, 0.1125], ["Ga", 0.3333, 0.1667, 0.1125], ["Ga", 0.5, 0.5, 0.1125], ["Ga", 0.6667, 0.8333, 0.1125], ["Ga", 0.5, 0.0, 0.1125], ["Ga", 0.6667, 0.3333, 0.1125], ["Ga", 0.8333, 0.6667, 0.1125], ["Ga", 0.8333, 0.1667, 0.1125], ["N", 0.1667, 0.6667, 0.1263], ["N", 0.3333, 1.0, 0.1263], ["N", 0.1667, 0.1667, 0.1263], ["N", 0.3333, 0.5, 0.1263], ["N", 0.5, 0.8333, 0.1263], ["N", 0.5, 0.3333, 0.1263], ["N", 0.6667, 0.6667, 0.1263], ["N", 0.8333, 1.0, 0.1263], ["N", 0.6667, 0.1667, 0.1263], ["N", 0.8333, 0.5, 0.1263], ["N", 0.0, 0.8333, 0.1263], ["N", 1.0, 0.3333, 0.1263], ["Ga", 0.1667, 0.6667, 0.1687], ["Ga", 0.3333, 1.0, 0.1687], ["Ga", 0.1667, 0.1667, 0.1687], ["Ga", 0.3333, 0.5, 0.1687], ["Ga", 0.5, 0.8333, 0.1687], ["Ga", 0.5, 0.3333, 0.1687], ["Ga", 0.6667, 0.6667, 0.1687], ["Ga", 0.8333, 1.0, 0.1687], ["Ga", 0.6667, 0.1667, 0.1687], ["Ga", 0.8333, 0.5, 0.1687], ["Ga", 0.0, 0.8333, 0.1687], ["Ga", 1.0, 0.3333, 0.1687], ["N", 0.0, 0.5, 0.1826], ["N", 0.1667, 0.8333, 0.1826], ["N", 0.0, 0.0, 0.1826], ["N", 0.1667, 0.3333, 0.1826], ["N", 0.3333, 0.6667, 0.1826], ["N", 0.3333, 0.1667, 0.1826], ["N", 0.5, 0.5, 0.1826], ["N", 0.6667, 0.8333, 0.1826], ["N", 0.5, 0.0, 0.1826], ["N", 0.6667, 0.3333, 0.1826], ["N", 0.8333, 0.6667, 0.1826], ["N", 0.8333, 0.1667, 0.1826], ["Ga", 0.0, 0.5, 0.225], ["Ga", 0.1667, 0.8333, 0.225], ["Ga", 0.0, 0.0, 0.225], ["Ga", 0.1667, 0.3333, 0.225], ["Ga", 0.3333, 0.6667, 0.225], ["Ga", 0.3333, 0.1667, 0.225], ["Ga", 0.5, 0.5, 0.225], ["Ga", 0.6667, 0.8333, 0.225], ["Ga", 0.5, 0.0, 0.225], ["Ga", 0.6667, 0.3333, 0.225], ["Ga", 0.8333, 0.6667, 0.225], ["Ga", 0.8333, 0.1667, 0.225], ["N", 0.1667, 0.6667, 0.2388], ["N", 0.3333, 1.0, 0.2388], ["N", 0.1667, 0.1667, 0.2388], ["N", 0.3333, 0.5, 0.2388], ["N", 0.5, 0.8333, 0.2388], ["N", 0.5, 0.3333, 0.2388], ["N", 0.6667, 0.6667, 0.2388], ["N", 0.8333, 1.0, 0.2388], ["N", 0.6667, 0.1667, 0.2388], ["N", 0.8333, 0.5, 0.2388], ["N", 0.0, 0.8333, 0.2388], ["N", 1.0, 0.3333, 0.2388], ["H", 0.3333, 1.0, 0.2609], ["H", 0.1667, 0.1667, 0.2609], ["H", 0.3333, 0.5, 0.2609], ["H", 0.5, 0.8333, 0.2609], ["H", 0.6667, 0.6667, 0.2609], ["H", 0.6667, 0.1667, 0.2609], ["H", 0.8333, 0.5, 0.2609], ["H", 0.0, 0.8333, 0.2609], ["H", 1.0, 0.3333, 0.2609], ["O", 0.4795, 0.6972, 0.9045], ["O", 0.102, 0.1086, 0.7611], ["O", 0.5171, 0.4888, 0.6495], ["Al", 0.9227, 0.7691, 0.8814], ["O", 0.0013, 0.1258, 0.7037], ["Dy", 0.2726, 0.7688, 0.805], ["O", 0.0124, 0.7482, 0.9115], ["O", 0.0208, 0.4863, 0.6473], ["O", 0.9737, 0.4733, 0.9568], ["O", 0.9657, 0.2532, 0.868], ["Al", 0.6802, 0.5022, 0.6597], ["O", 0.4602, 0.8943, 0.8498], ["O", 0.3305, 0.675, 0.958], ["O", 0.1602, 0.8347, 0.9617], ["O", 0.3074, 0.2433, 0.7146], ["Al", 0.4318, 0.1979, 0.7275], ["O", 0.4838, 0.5524, 0.7149], ["O", 0.1507, 0.3189, 0.6473], ["O", 0.6701, 0.3515, 0.6443], ["O", 0.0374, 0.9131, 0.8594], ["O", 0.1378, 0.9766, 0.7026], ["O", 0.7166, 0.0752, 0.8343], ["O", 0.82, 0.6571, 0.6479], ["Al", 0.945, 0.578, 0.8373], ["O", 0.073, 0.145, 0.8254], ["O", 0.5345, 0.7609, 0.747], ["O", 0.5308, 0.0015, 0.6479], ["Dy", 0.7202, 0.5144, 0.9364], ["Al", 0.7009, 0.3863, 0.7287], ["Dy", 0.2655, 0.9709, 0.8865], ["Al", 0.5417, 0.0227, 0.8211], ["Dy", 0.1647, 0.6703, 0.6748], ["O", 0.8591, 0.1639, 0.6481], ["Dy", 0.1705, 0.8378, 0.7386], ["O", 0.0856, 0.3825, 0.7527], ["Al", 0.0398, 0.8647, 0.9428], ["O", 0.3107, 0.7781, 0.7142], ["O", 0.1325, 0.0151, 0.9159], ["Dy", 0.8537, 0.9605, 0.6733], ["Dy", 0.3656, 0.5051, 0.9341], ["O", 0.0193, 0.9827, 0.6467], ["Dy", 0.4929, 0.891, 0.9272], ["O", 0.7765, 0.7683, 0.8979], ["O", 0.4629, 0.1189, 0.8195], ["Dy", 0.2749, 0.5687, 0.7356], ["Dy", 0.9498, 0.3277, 0.911], ["Al", 0.4695, 0.1553, 0.9464], ["Al", 0.426, 0.3597, 0.8824], ["Al", 0.604, 0.7371, 0.7141], ["O", 0.9973, 0.1559, 0.9188], ["Dy", 0.8212, 0.9441, 0.9274], ["O", 0.3673, 0.3256, 0.8116], ["O", 0.5828, 0.2077, 0.7097], ["O", 0.5714, 0.4988, 0.9033], ["Al", 0.5916, 0.6571, 0.8837], ["O", 0.6232, 0.3102, 0.9597], ["O", 0.8911, 0.594, 0.8026], ["Al", 0.8506, 0.6597, 0.7096], ["O", 0.8407, 0.6097, 0.862], ["O", 0.8846, 0.3029, 0.6927], ["O", 0.5036, 0.9155, 0.7902], ["Al", 0.7341, 0.423, 0.8701], ["O", 0.543, 0.359, 0.7462], ["O", 0.5355, 0.5216, 0.9608], ["Al", 0.5248, 0.8455, 0.6588], ["O", 0.3221, 0.1659, 0.9597], ["O", 0.4196, 0.5053, 0.8649], ["O", 0.1828, 0.853, 0.6491], ["Al", 0.4287, 0.2405, 0.833], ["Al", 0.6314, 0.9249, 0.8612], ["Al", 0.8785, 0.2534, 0.8368], ["O", 0.3524, 0.4739, 0.7685], ["O", 0.5649, 0.3618, 0.8569], ["Dy", 0.9669, 0.4735, 0.7747], ["O", 0.3085, 0.6001, 0.8213], ["Dy", 0.9064, 0.2166, 0.7324], ["O", 0.1693, 0.876, 0.7869], ["O", 0.6213, 0.5999, 0.78], ["O", 0.624, 0.7657, 0.8503], ["Dy", 0.1593, 0.2972, 0.7895], ["O", 0.8574, 0.829, 0.7869], ["O", 0.8381, 0.3907, 0.8448], ["O", 0.6833, 0.9817, 0.8971], ["O", 0.7215, 0.4904, 0.6965], ["O", 0.1763, 0.6566, 0.765], ["O", 0.309, 0.1608, 0.6514], ["Dy", 0.3264, 0.3796, 0.6768], ["O", 0.5973, 0.8757, 0.6946], ["Dy", 0.2967, 0.6409, 0.8693], ["O", 0.8649, 0.7196, 0.9592], ["Dy", 0.0565, 0.9613, 0.806], ["O", 0.6639, 0.8869, 0.9593], ["Al", 0.1307, 0.1106, 0.7231], ["O", 0.4895, 0.0218, 0.9632], ["O", 0.2855, 0.3014, 0.909], ["Al", 0.1671, 0.1726, 0.938], ["Dy", 0.0941, 0.1468, 0.8724], ["O", 0.1576, 0.504, 0.9052], ["O", 0.7999, 0.334, 0.7483], ["O", 0.3147, 0.1829, 0.864], ["O", 0.188, 0.3231, 0.96], ["Al", 0.8013, 0.6521, 0.78], ["Al", 0.0238, 0.346, 0.6671], ["O", 0.7845, 0.3992, 0.9043], ["Dy", 0.5149, 0.9554, 0.735], ["O", 0.3697, 0.0343, 0.7425], ["Al", 0.1707, 0.9955, 0.6642], ["O", 0.8232, 0.592, 0.7461], ["O", 0.9699, 0.3217, 0.8048], ["Dy", 0.689, 0.2019, 0.669], ["O", 0.1812, 0.4695, 0.6922], ["O", 0.3623, 0.7029, 0.6488], ["O", 0.1235, 0.6717, 0.8435], ["O", 0.7343, 0.0299, 0.7504], ["O", 0.0198, 0.6932, 0.7047], ["O", 0.2961, 0.7992, 0.9015], ["Al", 0.5007, 0.4919, 0.7517], ["O", 0.7773, 0.7728, 0.7066], ["Dy", 0.4652, 0.5474, 0.8177], ["Dy", 0.6835, 0.8736, 0.7811], ["Dy", 0.1405, 0.6587, 0.934], ["O", 0.4505, 0.0905, 0.9115], ["O", 0.0141, 0.0021, 0.9611], ["O", 0.6687, 0.8399, 0.6442]]}, "structure_after_r2scan": {"lattice_angstrom": [[9.567, 5.524, 0.0], [-9.567, 5.524, 0.0], [0.0, 0.0, 46.178]], "sites_fractional": [["Ga", 0.0022, 0.4967, 0.608], ["Ga", 0.171, 0.8349, 0.6087], ["Ga", 0.0062, 0.9983, 0.6068], ["Ga", 0.165, 0.3294, 0.6077], ["Ga", 0.3377, 0.669, 0.6085], ["Ga", 0.3339, 0.1673, 0.6109], ["Ga", 0.5035, 0.4997, 0.6086], ["Ga", 0.6708, 0.8315, 0.6049], ["Ga", 0.5041, 0.0011, 0.6075], ["Ga", 0.6698, 0.3357, 0.6046], ["Ga", 0.8378, 0.6682, 0.6085], ["Ga", 0.8404, 0.1635, 0.608], ["N", 0.17, 0.6673, 0.5949], ["N", 0.3377, 0.003, 0.595], ["N", 0.1704, 0.1664, 0.5937], ["N", 0.3357, 0.5001, 0.5954], ["N", 0.5025, 0.8342, 0.5931], ["N", 0.4981, 0.331, 0.594], ["N", 0.6682, 0.6631, 0.5933], ["N", 0.8396, 0.9988, 0.5931], ["N", 0.6725, 0.1671, 0.5942], ["N", 0.8394, 0.5022, 0.5933], ["N", 0.0041, 0.8311, 0.5936], ["N", 0.0015, 0.3315, 0.5931], ["Ga", 0.1671, 0.6671, 0.5521], ["Ga", 0.3338, 0.001, 0.5522], ["Ga", 0.1676, 0.1668, 0.5517], ["Ga", 0.3338, 0.5002, 0.5522], ["Ga", 0.4997, 0.8333, 0.5512], ["Ga", 0.4982, 0.3325, 0.5517], ["Ga", 0.6668, 0.6654, 0.5513], ["Ga", 0.8348, 0.0005, 0.5511], ["Ga", 0.6677, 0.1663, 0.5515], ["Ga", 0.8351, 0.5013, 0.5514], ["Ga", 0.0003, 0.8326, 0.5516], ["Ga", 0.0001, 0.3332, 0.5513], ["N", 0.0, 0.5, 0.5375], ["N", 0.1667, 0.8333, 0.5375], ["N", 0.0, 0.0, 0.5375], ["N", 0.1667, 0.3333, 0.5375], ["N", 0.3333, 0.6667, 0.5375], ["N", 0.3333, 0.1667, 0.5375], ["N", 0.5, 0.5, 0.5375], ["N", 0.6667, 0.8333, 0.5375], ["N", 0.5, 0.0, 0.5375], ["N", 0.6667, 0.3333, 0.5375], ["N", 0.8333, 0.6667, 0.5375], ["N", 0.8333, 0.1667, 0.5375], ["Ga", 0.0, 0.5, 0.4951], ["Ga", 0.1667, 0.8333, 0.4951], ["Ga", 0.0, 0.0, 0.4951], ["Ga", 0.1667, 0.3333, 0.4951], ["Ga", 0.3333, 0.6667, 0.4951], ["Ga", 0.3333, 0.1667, 0.4951], ["Ga", 0.5, 0.5, 0.4951], ["Ga", 0.6667, 0.8333, 0.4951], ["Ga", 0.5, 0.0, 0.4951], ["Ga", 0.6667, 0.3333, 0.4951], ["Ga", 0.8333, 0.6667, 0.4951], ["Ga", 0.8333, 0.1667, 0.4951], ["N", 0.1667, 0.6667, 0.4812], ["N", 0.3333, 1.0, 0.4812], ["N", 0.1667, 0.1667, 0.4812], ["N", 0.3333, 0.5, 0.4812], ["N", 0.5, 0.8333, 0.4812], ["N", 0.5, 0.3333, 0.4812], ["N", 0.6667, 0.6667, 0.4812], ["N", 0.8333, 1.0, 0.4812], ["N", 0.6667, 0.1667, 0.4812], ["N", 0.8333, 0.5, 0.4812], ["N", 0.0, 0.8333, 0.4812], ["N", 1.0, 0.3333, 0.4812], ["Ga", 0.1667, 0.6667, 0.4389], ["Ga", 0.3333, 1.0, 0.4389], ["Ga", 0.1667, 0.1667, 0.4389], ["Ga", 0.3333, 0.5, 0.4389], ["Ga", 0.5, 0.8333, 0.4389], ["Ga", 0.5, 0.3333, 0.4389], ["Ga", 0.6667, 0.6667, 0.4389], ["Ga", 0.8333, 1.0, 0.4389], ["Ga", 0.6667, 0.1667, 0.4389], ["Ga", 0.8333, 0.5, 0.4389], ["Ga", 0.0, 0.8333, 0.4389], ["Ga", 1.0, 0.3333, 0.4389], ["N", 0.0, 0.5, 0.425], ["N", 0.1667, 0.8333, 0.425], ["N", 0.0, 0.0, 0.425], ["N", 0.1667, 0.3333, 0.425], ["N", 0.3333, 0.6667, 0.425], ["N", 0.3333, 0.1667, 0.425], ["N", 0.5, 0.5, 0.425], ["N", 0.6667, 0.8333, 0.425], ["N", 0.5, 0.0, 0.425], ["N", 0.6667, 0.3333, 0.425], ["N", 0.8333, 0.6667, 0.425], ["N", 0.8333, 0.1667, 0.425], ["Ga", 0.0, 0.5, 0.3826], ["Ga", 0.1667, 0.8333, 0.3826], ["Ga", 0.0, 0.0, 0.3826], ["Ga", 0.1667, 0.3333, 0.3826], ["Ga", 0.3333, 0.6667, 0.3826], ["Ga", 0.3333, 0.1667, 0.3826], ["Ga", 0.5, 0.5, 0.3826], ["Ga", 0.6667, 0.8333, 0.3826], ["Ga", 0.5, 0.0, 0.3826], ["Ga", 0.6667, 0.3333, 0.3826], ["Ga", 0.8333, 0.6667, 0.3826], ["Ga", 0.8333, 0.1667, 0.3826], ["N", 0.1667, 0.6667, 0.3688], ["N", 0.3333, 1.0, 0.3688], ["N", 0.1667, 0.1667, 0.3688], ["N", 0.3333, 0.5, 0.3688], ["N", 0.5, 0.8333, 0.3688], ["N", 0.5, 0.3333, 0.3688], ["N", 0.6667, 0.6667, 0.3688], ["N", 0.8333, 1.0, 0.3688], ["N", 0.6667, 0.1667, 0.3688], ["N", 0.8333, 0.5, 0.3688], ["N", 0.0, 0.8333, 0.3688], ["N", 1.0, 0.3333, 0.3688], ["H", 0.3333, 1.0, 0.3467], ["H", 0.1667, 0.1667, 0.3467], ["H", 0.3333, 0.5, 0.3467], ["H", 0.5, 0.8333, 0.3467], ["H", 0.6667, 0.6667, 0.3467], ["H", 0.6667, 0.1667, 0.3467], ["H", 0.8333, 0.5, 0.3467], ["H", 0.0, 0.8333, 0.3467], ["H", 1.0, 0.3333, 0.3467], ["Ga", 0.9907, 0.4947, 0.9965], ["Ga", 0.1664, 0.8348, 0.001], ["Ga", 0.0002, 0.0004, 0.0012], ["Ga", 0.1678, 0.3323, 0.9989], ["Ga", 0.3294, 0.6672, 0.998], ["Ga", 0.3267, 0.1672, 0.9999], ["Ga", 0.503, 0.5034, 0.9995], ["Ga", 0.66, 0.8366, 0.9976], ["Ga", 0.4948, 0.9989, 0.0014], ["Ga", 0.6567, 0.3301, 0.999], ["Ga", 0.8358, 0.678, 0.9989], ["Ga", 0.8317, 0.167, 0.0072], ["N", 0.1598, 0.6616, 0.0126], ["N", 0.3302, 0.0023, 0.0148], ["N", 0.1632, 0.1671, 0.0148], ["N", 0.3328, 0.5022, 0.0128], ["N", 0.4946, 0.8322, 0.0138], ["N", 0.4947, 0.3329, 0.0143], ["N", 0.6681, 0.6749, 0.0132], ["N", 0.8307, 0.999, 0.0138], ["N", 0.6652, 0.1685, 0.0142], ["N", 0.8266, 0.5008, 0.0114], ["N", 0.0005, 0.8356, 0.0151], ["N", 0.0002, 0.3348, 0.0131], ["Ga", 0.1661, 0.6657, 0.0552], ["Ga", 0.3323, 0.0005, 0.0565], ["Ga", 0.1669, 0.167, 0.0564], ["Ga", 0.3339, 0.5009, 0.0553], ["Ga", 0.499, 0.8322, 0.0558], ["Ga", 0.4989, 0.3334, 0.056], ["Ga", 0.6671, 0.6679, 0.0555], ["Ga", 0.8328, 0.9976, 0.0567], ["Ga", 0.6648, 0.1673, 0.057], ["Ga", 0.8326, 0.5006, 0.0548], ["Ga", 0.0, 0.833, 0.0566], ["Ga", 0.0026, 0.336, 0.0563], ["N", 0.0, 0.5, 0.0701], ["N", 0.1667, 0.8333, 0.0701], ["N", 0.0, 0.0, 0.0701], ["N", 0.1667, 0.3333, 0.0701], ["N", 0.3333, 0.6667, 0.0701], ["N", 0.3333, 0.1667, 0.0701], ["N", 0.5, 0.5, 0.0701], ["N", 0.6667, 0.8333, 0.0701], ["N", 0.5, 0.0, 0.0701], ["N", 0.6667, 0.3333, 0.0701], ["N", 0.8333, 0.6667, 0.0701], ["N", 0.8333, 0.1667, 0.0701], ["Ga", 0.0, 0.5, 0.1125], ["Ga", 0.1667, 0.8333, 0.1125], ["Ga", 0.0, 0.0, 0.1125], ["Ga", 0.1667, 0.3333, 0.1125], ["Ga", 0.3333, 0.6667, 0.1125], ["Ga", 0.3333, 0.1667, 0.1125], ["Ga", 0.5, 0.5, 0.1125], ["Ga", 0.6667, 0.8333, 0.1125], ["Ga", 0.5, 0.0, 0.1125], ["Ga", 0.6667, 0.3333, 0.1125], ["Ga", 0.8333, 0.6667, 0.1125], ["Ga", 0.8333, 0.1667, 0.1125], ["N", 0.1667, 0.6667, 0.1263], ["N", 0.3333, 1.0, 0.1263], ["N", 0.1667, 0.1667, 0.1263], ["N", 0.3333, 0.5, 0.1263], ["N", 0.5, 0.8333, 0.1263], ["N", 0.5, 0.3333, 0.1263], ["N", 0.6667, 0.6667, 0.1263], ["N", 0.8333, 1.0, 0.1263], ["N", 0.6667, 0.1667, 0.1263], ["N", 0.8333, 0.5, 0.1263], ["N", 0.0, 0.8333, 0.1263], ["N", 1.0, 0.3333, 0.1263], ["Ga", 0.1667, 0.6667, 0.1687], ["Ga", 0.3333, 1.0, 0.1687], ["Ga", 0.1667, 0.1667, 0.1687], ["Ga", 0.3333, 0.5, 0.1687], ["Ga", 0.5, 0.8333, 0.1687], ["Ga", 0.5, 0.3333, 0.1687], ["Ga", 0.6667, 0.6667, 0.1687], ["Ga", 0.8333, 1.0, 0.1687], ["Ga", 0.6667, 0.1667, 0.1687], ["Ga", 0.8333, 0.5, 0.1687], ["Ga", 0.0, 0.8333, 0.1687], ["Ga", 1.0, 0.3333, 0.1687], ["N", 0.0, 0.5, 0.1826], ["N", 0.1667, 0.8333, 0.1826], ["N", 0.0, 0.0, 0.1826], ["N", 0.1667, 0.3333, 0.1826], ["N", 0.3333, 0.6667, 0.1826], ["N", 0.3333, 0.1667, 0.1826], ["N", 0.5, 0.5, 0.1826], ["N", 0.6667, 0.8333, 0.1826], ["N", 0.5, 0.0, 0.1826], ["N", 0.6667, 0.3333, 0.1826], ["N", 0.8333, 0.6667, 0.1826], ["N", 0.8333, 0.1667, 0.1826], ["Ga", 0.0, 0.5, 0.225], ["Ga", 0.1667, 0.8333, 0.225], ["Ga", 0.0, 0.0, 0.225], ["Ga", 0.1667, 0.3333, 0.225], ["Ga", 0.3333, 0.6667, 0.225], ["Ga", 0.3333, 0.1667, 0.225], ["Ga", 0.5, 0.5, 0.225], ["Ga", 0.6667, 0.8333, 0.225], ["Ga", 0.5, 0.0, 0.225], ["Ga", 0.6667, 0.3333, 0.225], ["Ga", 0.8333, 0.6667, 0.225], ["Ga", 0.8333, 0.1667, 0.225], ["N", 0.1667, 0.6667, 0.2388], ["N", 0.3333, 1.0, 0.2388], ["N", 0.1667, 0.1667, 0.2388], ["N", 0.3333, 0.5, 0.2388], ["N", 0.5, 0.8333, 0.2388], ["N", 0.5, 0.3333, 0.2388], ["N", 0.6667, 0.6667, 0.2388], ["N", 0.8333, 1.0, 0.2388], ["N", 0.6667, 0.1667, 0.2388], ["N", 0.8333, 0.5, 0.2388], ["N", 0.0, 0.8333, 0.2388], ["N", 1.0, 0.3333, 0.2388], ["H", 0.3333, 1.0, 0.2609], ["H", 0.1667, 0.1667, 0.2609], ["H", 0.3333, 0.5, 0.2609], ["H", 0.5, 0.8333, 0.2609], ["H", 0.6667, 0.6667, 0.2609], ["H", 0.6667, 0.1667, 0.2609], ["H", 0.8333, 0.5, 0.2609], ["H", 0.0, 0.8333, 0.2609], ["H", 1.0, 0.3333, 0.2609], ["O", 0.4703, 0.6887, 0.904], ["O", 0.0973, 0.1039, 0.7609], ["O", 0.514, 0.4846, 0.6496], ["Al", 0.9128, 0.7583, 0.8815], ["O", 0.0036, 0.1283, 0.7033], ["Dy", 0.267, 0.7633, 0.8055], ["O", 0.0083, 0.7434, 0.9112], ["O", 0.0214, 0.485, 0.6474], ["O", 0.9701, 0.466, 0.957], ["O", 0.9571, 0.245, 0.8684], ["Al", 0.6779, 0.4994, 0.66], ["O", 0.4541, 0.8818, 0.849], ["O", 0.3255, 0.67, 0.9576], ["O", 0.1553, 0.829, 0.9614], ["O", 0.306, 0.2386, 0.7146], ["Al", 0.43, 0.1939, 0.7281], ["O", 0.4814, 0.5482, 0.715], ["O", 0.1505, 0.3182, 0.6473], ["O", 0.67, 0.3495, 0.6445], ["O", 0.0255, 0.9034, 0.8596], ["O", 0.132, 0.9718, 0.7025], ["O", 0.71, 0.0657, 0.8343], ["O", 0.8166, 0.6539, 0.6476], ["Al", 0.9366, 0.5697, 0.8375], ["O", 0.0665, 0.1377, 0.8259], ["O", 0.5295, 0.7555, 0.7469], ["O", 0.5314, 0.001, 0.6478], ["Dy", 0.7106, 0.5098, 0.9362], ["Al", 0.6998, 0.385, 0.7293], ["Dy", 0.2543, 0.9612, 0.8867], ["Al", 0.5354, 0.014, 0.8211], ["Dy", 0.1639, 0.6691, 0.6754], ["O", 0.8575, 0.1617, 0.6482], ["Dy", 0.1657, 0.8324, 0.7393], ["O", 0.0835, 0.3794, 0.7533], ["Al", 0.0337, 0.8583, 0.9428], ["O", 0.3064, 0.7739, 0.7147], ["O", 0.1223, 0.0077, 0.9158], ["Dy", 0.8529, 0.9602, 0.6739], ["Dy", 0.3574, 0.4976, 0.9336], ["O", 0.016, 0.98, 0.6467], ["Dy", 0.4856, 0.8832, 0.9268], ["O", 0.7656, 0.7539, 0.8984], ["O", 0.4537, 0.1075, 0.8203], ["Dy", 0.2718, 0.5651, 0.7363], ["Dy", 0.9437, 0.3213, 0.9113], ["Al", 0.4633, 0.1493, 0.9462], ["Al", 0.4149, 0.3498, 0.8823], ["Al", 0.6005, 0.7332, 0.7142], ["O", 0.9865, 0.1476, 0.9196], ["Dy", 0.8132, 0.9339, 0.9271], ["O", 0.3613, 0.3173, 0.8117], ["O", 0.5816, 0.2051, 0.7102], ["O", 0.5574, 0.4882, 0.9038], ["Al", 0.5814, 0.6464, 0.8836], ["O", 0.6166, 0.306, 0.9594], ["O", 0.8842, 0.588, 0.8028], ["Al", 0.8476, 0.6571, 0.7098], ["O", 0.8315, 0.599, 0.8623], ["O", 0.8841, 0.2998, 0.693], ["O", 0.4974, 0.9097, 0.7896], ["Al", 0.7256, 0.4119, 0.8703], ["O", 0.5407, 0.3554, 0.7466], ["O", 0.5294, 0.518, 0.9606], ["Al", 0.5242, 0.8446, 0.6589], ["O", 0.3162, 0.1604, 0.9596], ["O", 0.4105, 0.4957, 0.8647], ["O", 0.1801, 0.8501, 0.6491], ["Al", 0.4203, 0.2304, 0.8334], ["Al", 0.6245, 0.9142, 0.861], ["Al", 0.8713, 0.2444, 0.837], ["O", 0.3488, 0.4675, 0.7687], ["O", 0.5555, 0.3514, 0.8575], ["Dy", 0.9647, 0.4671, 0.7758], ["O", 0.3008, 0.5913, 0.8208], ["Dy", 0.9048, 0.2134, 0.7329], ["O", 0.1616, 0.8688, 0.7873], ["O", 0.6172, 0.5967, 0.78], ["O", 0.6172, 0.755, 0.8503], ["Dy", 0.1545, 0.2888, 0.7898], ["O", 0.8523, 0.8247, 0.7871], ["O", 0.8295, 0.3814, 0.8446], ["O", 0.6752, 0.9701, 0.897], ["O", 0.719, 0.4873, 0.6966], ["O", 0.1725, 0.6526, 0.7652], ["O", 0.305, 0.1573, 0.6512], ["Dy", 0.3242, 0.3763, 0.6774], ["O", 0.5926, 0.8715, 0.6948], ["Dy", 0.289, 0.6322, 0.8689], ["O", 0.8597, 0.7144, 0.9589], ["Dy", 0.0481, 0.9512, 0.8075], ["O", 0.6589, 0.8834, 0.9593], ["Al", 0.1286, 0.1072, 0.7231], ["O", 0.4857, 0.0172, 0.9629], ["O", 0.2737, 0.2923, 0.9088], ["Al", 0.1575, 0.165, 0.9382], ["Dy", 0.0842, 0.1374, 0.8728], ["O", 0.1512, 0.4964, 0.9051], ["O", 0.7999, 0.3324, 0.7484], ["O", 0.304, 0.1727, 0.864], ["O", 0.1817, 0.3175, 0.9599], ["Al", 0.7967, 0.6481, 0.7802], ["Al", 0.0243, 0.345, 0.6676], ["O", 0.7775, 0.3925, 0.9046], ["Dy", 0.5104, 0.9496, 0.7356], ["O", 0.3649, 0.0292, 0.7424], ["Al", 0.167, 0.992, 0.6643], ["O", 0.8187, 0.5891, 0.7462], ["O", 0.9632, 0.3112, 0.805], ["Dy", 0.6879, 0.2003, 0.6697], ["O", 0.1805, 0.4671, 0.6924], ["O", 0.3614, 0.7031, 0.6487], ["O", 0.1154, 0.6631, 0.8435], ["O", 0.7314, 0.0238, 0.7502], ["O", 0.0165, 0.6901, 0.7046], ["O", 0.2891, 0.7915, 0.9011], ["Al", 0.4972, 0.4874, 0.7518], ["O", 0.7742, 0.7703, 0.7066], ["Dy", 0.4582, 0.5391, 0.8175], ["Dy", 0.6772, 0.8669, 0.781], ["Dy", 0.1345, 0.6516, 0.9337], ["O", 0.441, 0.0826, 0.9114], ["O", 0.0099, 0.9968, 0.9613], ["O", 0.6686, 0.8399, 0.6444]]}, "definitions": "The barrier for holes is the channel's valence edge less the insulator's, and that for electrons is the insulator's conduction edge less the channel's. By our own rule, the glass's valence edge passes over one filled level for every 20 anions, which in oxides usually puts it 0.2 to 0.7 eV under the highest, and with nitrogen can put it further. Its conduction edge passes over up to as many empty levels that are spread over fewer than ten atoms.", "run_times": ["r²SCAN and HSE06 on the channel's crystal in our DFT code (4 atoms): 11 s on 16 vCPUs (Intel Xeon).", "melt, quench and vibrations of the glass with PET-MAD, 6 runs (110 atoms): 908 to 1,233 s each on 4 vCPUs (Intel Xeon).", "r²SCAN relaxation of the glass in our DFT code, 6 runs (110 atoms): 151 to 735 s each on 16 vCPUs (AMD EPYC, Intel Xeon).", "levels of the glass in our DFT code, once with HSE06 and twice with dielectric-dependent PBE0, 6 runs (110 atoms): 207 to 403 s each on 16 vCPUs (AMD EPYC, Intel Xeon).", "melt and quench of the insulator on the channel with PET-MAD, 10 runs (292 atoms): 682 to 1,848 s each on 16 vCPUs (AMD EPYC, Intel Xeon).", "r²SCAN relaxation of the stack in our DFT code, 10 runs (382 atoms): 296 to 833 s each on 16 vCPUs (AMD EPYC, Intel Xeon)."]}